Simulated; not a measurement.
{"formula": "CrP3O9", "space_group": "Cc", "property": "surface energy and band edges", "of": {"face": "(0 1 0)", "termination": "O, with half a plane of O at 0.57 Å, P (out of P3O3) at 1.02 Å, O at 1.87 Å, O at 2.02 Å, Cr at 2.15 Å, 2 O at 3.01 Å, P2O3 (out of P3O3) at 3.34 Å, O at 3.63 Å, O at 3.79 Å, half a plane of O at 3.90 Å, P3O3 at 4.33 Å and O at 4.92 Å beneath it as cut"}, "method": {"name": "r²SCAN+U (U = 1 eV on Cr) on a slab", "program": "dft"}, "notes": ["The cut isn't flat, but goes round some atoms.", "The cut breaks 10.2 Cr–O (1.97 to 1.98 Å) bonds per nm², for the two new faces together.", "With a U, the d or f electrons at a face may have several states, and no other was sought.", "The slab is bare and stoichiometric. A learned potential (PET-OMat) chose its cut and starting positions, from which r²SCAN+U relaxed it, with its middle held.", "The remaining notes are on the crystal's structure and ground state.", "In our tests on oxides, the gap in r²SCAN with a U missed measured ones by 0.5 eV on average, and was about as often too wide as too narrow.", "r²SCAN+U can choose the wrong magnetic order, or give one to a crystal that really has none."], "caution": "The crystal's structure or ground state is in some doubt; see the notes after the results.", "values": {"surface_energy_J_per_m2": null, "ionisation_energy_eV": null, "electron_affinity_eV": null}, "structure": {"cell": {"a": 13.08, "b": 19.025, "c": 9.369, "beta": 126.97}, "sites": [["Cr", "4a", 0, 0.0794, 0], ["Cr", "4a", 0.0024, 0.4113, 0.0038], ["Cr", "4a", 0.4802, 0.2557, 0.9676], ["P", "4a", 0.1258, 0.1956, 0.3032], ["P", "4a", 0.128, 0.1362, 0.8104], ["P", "4a", 0.1434, 0.4735, 0.8365], ["P", "4a", 0.2245, 0.3537, 0.7101], ["P", "4a", 0.2514, 0.3149, 0.2553], ["P", "4a", 0.266, 0.9814, 0.2751], ["P", "4a", 0.3494, 0.1377, 0.6566], ["P", "4a", 0.3534, 0.1979, 0.1559], ["P", "4a", 0.3663, 0.4684, 0.6804], ["O", "4a", 0.0125, 0.2113, 0.299], ["O", "4a", 0.0252, 0.1098, 0.8206], ["O", "4a", 0.0451, 0.4658, 0.8678], ["O", "4a", 0.088, 0.1694, 0.6402], ["O", "4a", 0.0974, 0.1635, 0.1375], ["O", "4a", 0.1281, 0.3068, 0.5621], ["O", "4a", 0.1268, 0.4677, 0.2195], ["O", "4a", 0.1338, 0.3385, 0.0795], ["O", "4a", 0.1512, 0.4013, 0.7602], ["O", "4a", 0.1546, 0.0188, 0.1193], ["O", "4a", 0.2151, 0.2625, 0.3522], ["O", "4a", 0.2166, 0.1445, 0.4654], ["O", "4a", 0.2171, 0.1898, 0.9687], ["O", "4a", 0.2257, 0.0747, 0.8582], ["O", "4a", 0.2678, 0.4057, 0.6216], ["O", "4a", 0.2816, 0.4767, 0.0234], ["O", "4a", 0.3332, 0.0616, 0.7076], ["O", "4a", 0.3356, 0.2704, 0.2199], ["O", "4a", 0.3375, 0.3224, 0.8779], ["O", "4a", 0.3386, 0.3685, 0.3894], ["O", "4a", 0.3572, 0.1892, 0.7827], ["O", "4a", 0.3676, 0.0222, 0.435], ["O", "4a", 0.3749, 0.1412, 0.2804], ["O", "4a", 0.3999, 0.4976, 0.8514], ["O", "4a", 0.455, 0.2096, 0.1322], ["O", "4a", 0.4567, 0.1388, 0.6421], ["O", "4a", 0.4769, 0.4473, 0.6819]], "relaxed_in": "r²SCAN+U (U = 1 eV on Cr)", "starting_structure": "a measured one from the Crystallography Open Database", "slab": {"atoms": 234, "thickness_A": 28.5, "surface_cell": {"a": 9.37, "b": 10.56, "gamma": 98.2}}}, "ground_state": {"method": "r²SCAN+U", "program": "dft", "energy_above_hull_meV_per_atom": 0, "magnetic_order": "ferromagnetic", "kind_of_order_is_decided_in_this_method": false}, "notes_on_the_results": {"notes": ["The slab, or the cell that it's set against, may not have kept the crystal's state of spins and orbitals, since the slab has under a quarter of that cell's gap. More than 3.5 Å below the face, neighbouring atoms move 1.1 Å against each other as the slab relaxes, so it may no longer be a piece of this crystal. So its figures are unreliable, and none is given as a value.", "The remaining notes are on the crystal's structure and ground state.", "The magnetic order is undecided, since the lowest states are too close to rank with confidence.", "The gap depends on the order: in r²SCAN+U and on the same k-points, another state, with opposed spins and no net moment, has a gap that is 0.13 eV wider."], "on_the_method": {"known_error": "None applies, since it gives no value."}}, "run_times": {"this_property": ["The learned potential PET-OMat, first guess at the structure, which DFT may not use (78 atoms): 46 s on 4 vCPUs (AMD EPYC).", "The learned potential PET-OMat, screening and relaxations of candidate slabs, 8 runs: from 10 s (at most 96 atoms) to 18 min (at most 200 atoms, 10 faces) on 16 vCPUs, summing to 36 min.", "r²SCAN+U single point, 13 runs (spin-polarised): from 29 s (78 atoms, 12 k-points) to 29 min (234 atoms, 6 k-points, cell with vacuum) on 16 vCPUs, summing to 1.9 h.", "r²SCAN+U single point, 9 runs (spin-polarised): from 9.3 min (78 atoms, 252 k-points) to 58 min (234 atoms, 30 k-points, cell with vacuum) on 32 vCPUs, summing to 4.1 h.", "r²SCAN+U relaxation in a fixed cell, 6 runs (spin-polarised, cell with vacuum): from 4.0 min (156 atoms, 4 k-points, 11 steps) to 31 min (234 atoms, 6 k-points, 15 steps) on 16 vCPUs, summing to 79 min.", "r²SCAN+U relaxation in a fixed cell (234 atoms, 16 k-points, spin-polarised, cell with vacuum, 23 steps): 41 min on 32 vCPUs (AMD EPYC).", "r²SCAN+U single point with band energies (234 atoms, 36 k-points, bands at 14 k-points, spin-polarised, cell with vacuum): 59 min on 32 vCPUs (Intel Xeon).", "r²SCAN+U single point with band energies, 3 runs (spin-polarised): from 21 s (78 atoms, 6 k-points, bands at 1 k-point) to 13 min (234 atoms, 9 k-points, bands at 14 k-points, cell with vacuum) on 16 vCPUs (AMD EPYC), summing to 14 min.", "HSE06 single point with band energies (78 atoms, 6 k-points, bands at 1 k-point, spin-polarised): 1.8 min on 32 vCPUs (Intel Xeon).", "HSE06 single point (156 atoms, 4 k-points, spin-polarised, cell with vacuum): 13 min on 16 vCPUs (AMD EPYC).", "Together these used 254 vCPU-hours.", "These runs were for 5 cuts of its faces together."]}}